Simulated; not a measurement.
{"formula": "RbPO3", "space_group": "Pnma", "property": "relaxed structure and formation energy", "method": {"name": "r²SCAN", "program": "dft", "known_error": "On oxides and halides in our tests, it missed measured formation enthalpies by 0.07 eV per atom and volumes by 1% on average. Its competing phases and elements may have used any of our builds. Put on one zero, their energies agreed within 0.13 meV per atom in nine of ten, but about one magnetic run in fifty ended in another state."}, "notes": ["A learned potential took the relaxation's first steps, and DFT finished it. No distortion of lower symmetry was looked for, except any that an order of spins or orbitals brings, so the crystal may be unstable against one.", "The hull is built from a list of measured and predicted phases of these elements, in the same method. Most of those were relaxed by a learned potential and then loosely by DFT, which in a few left the potential's cell as it was.", "A label such as O1 counts that element's sites, in the structure's order.", "The formation energy is relative to bcc Rb, black P (measured enthalpies usually start from red P or else from white P, which lies higher) and O₂ molecules.", "A real form can lie above another if it is made at high pressure or temperature. DFT can also misrank two forms, as r²SCAN puts rutile above anatase, and hcp Co above bcc.", "The gap in r²SCAN is typically 20 to 30% too narrow, by our tests."], "caution": "Some of these results are doubtful; see the notes after them.", "structure": {"cell": {"a": 4.524, "b": 6.114, "c": 12.796}, "sites": [["Rb", "4c", 0.2228, 0.25, 0.0948], ["P", "4c", 0.3286, 0.25, 0.8248], ["O", "4c", 0.1718, 0.25, 0.7115], ["O", "8d", 0.229, 0.54, 0.3798]], "relaxed_in": "r²SCAN", "before_relaxation": {"source": "a calculated one from the Materials Project", "space_group": "Pnma", "cell": {"a": 4.518, "b": 6.098, "c": 12.758}, "sites": [["Rb", "4c", 0.228, 0.25, 0.0954], ["P", "4c", 0.3225, 0.25, 0.8249], ["O", "4c", 0.1645, 0.25, 0.7119], ["O", "8d", 0.2347, 0.5398, 0.38]]}}, "values": {"formation_energy_eV_per_atom": -2.435, "energy_above_hull_meV_per_atom": 12, "cohesive_energy_eV_per_atom": 4.97, "band_gap_eV": 5.61, "gap_is_direct": true, "least_direct_gap_eV": 5.61, "density_g_per_cm3": 3.09, "volume_Å3_per_atom": 17.7, "magnetic_order": "none", "dimensions_of_bonding": 3, "is_polar": false, "nearest_neighbours_Å": {"P–O": 1.49, "Rb–O": 2.87}, "neighbours": {"Rb": "8 O (6 at 2.87 to 3.04 and 2 at 3.44 Å) [2 more O at 4.06 Å]", "P": "4 O (2 at 1.49, 1 at 1.61 and 1 at 1.62 Å)", "O1": "2 P at 1.61 and 1.62 Å (133° apart) and 2 Rb at 3.44 Å", "O2": "1 P at 1.49 Å and 3 Rb (1 at 2.87, 1 at 2.91 and 1 at 3.04 Å)"}, "shortest_distances_of_other_pairs_Å": {"Rb–P": 3.49}, "lowest_mixture_of_other_formulas": [{"formula": "Rb5P3O10", "space_group": "C2/c", "share_of_atoms": 0.6, "formation_energy_eV_per_atom": -2.433, "structure_is_by_analogy": true}, {"formula": "RbP3O8", "space_group": "P-3", "share_of_atoms": 0.4, "formation_energy_eV_per_atom": -2.255, "structure_is_from": "OQMD"}], "energy_above_that_mixture_meV_per_atom": -73}, "measured": ["Measured on RbPO3 (P21/c): formation enthalpy -1237 kJ/mol (298.15 K, National Bureau of Standards evaluation of decomposition pressures).", "Measured on RbPO3 (P21/c): volume 16.50 Å³/atom (diffraction)."], "notes_on_the_results": {"notes": ["Through its 4 O, P shares corners with 2 P (P–O–P 133°). That count leaves out Rb.", "The crystal lies 12 meV per atom above another structure of this formula, a measured one (COD 2310557) in space group P2_1/c. That structure has a formation energy of −2.446 eV per atom and 16.6 Å³ per atom, and is listed with 20 atoms in its primitive cell. On its own mesh of k-points, that structure's gap is 6.1 eV in r²SCAN.", "The relaxed crystal is itself among the listed phases, one from the Materials Project, and the Materials Project or the COD lists a sample in its space group.", "No moments survive from a start with parallel spins.", "The band gap is direct, at Γ. The valence bands are as high at a point near k = (0.25, 0, 0), to within 0.01 eV. Here k is in the reciprocal axes of the conventional cell."]}, "run_times": {"relaxation_and_ground_state": ["r²SCAN single point, 2 runs (20 atoms): 14 s (24 k-points, spin-polarised) and 18 s (96 k-points) on 4 vCPUs (AMD EPYC).", "r²SCAN relaxation (20 atoms, 24 k-points, 6 steps): 22 s on 4 vCPUs (AMD EPYC).", "r²SCAN single point with band energies (20 atoms, 24 k-points, bands at 68 k-points): 9 s on 16 vCPUs (AMD EPYC).", "r²SCAN single point with band energies (20 atoms, 24 k-points, bands at 11 k-points): 14 s on 4 vCPUs (AMD EPYC).", "Together these used 6.9 vCPU-minutes."]}}